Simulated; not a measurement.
{"formula": "TiNb6In2", "space_group": "C2/m", "property": "electric field gradients and quadrupole couplings", "method": {"name": "r²SCAN", "program": "dft", "known_error": "In our tests on 74 crystals, none a known magnet or with a U, 83 quadrupole couplings lay typically 10% from the measured ones, but small ones can be far off, and in four salts with nearly degenerate d orbitals Fe's Mössbauer splittings were mostly 1.6 to 3 times too large."}, "notes": ["The gradients are for atoms at rest. Vzz is the tensor's principal value of largest size. A coupling is the size of eQVzz/h, for the isotope's tabulated quadrupole moment Q (Stone, IAEA, INDC(NDS)-0833, 2021). A site's number counts its element's sites in the structure's order.", "Spin–orbit coupling is left out, which can move the gradients at and beside In. In our tests it moved some heavy elements' by next to nothing, and Bi's in Bi₂Se₃ by over half.", "The gradients are those of the magnetic state, whose order, uneven filling of the orbitals or slight distortion can give a site a gradient or an asymmetry that the structure's symmetry forbids. Where it makes a site's atoms differ, the largest is given. An NQR line leaves out the hyperfine field of that order, which would split it.", "The remaining notes are on the crystal's structure and ground state.", "r²SCAN can give a metal moments that are too large, or that the real one lacks, and can choose the wrong order."], "caution": "Some of these results are doubtful; see the notes after them.", "structure": {"cell": {"a": 13.61, "b": 4.803, "c": 5.55, "beta": 111.9}, "sites": [["Ti", "2a", 0, 0, 0], ["Nb", "4i", 0.2309, 0, 0.1332], ["Nb", "4i", 0.3486, 0, 0.7049], ["Nb", "4i", 0.4446, 0, 0.2148], ["In", "4i", 0.119, 0, 0.5632]], "relaxed_in": "r²SCAN", "starting_structure": "a calculated one from the Alexandria database"}, "values": {"sites": {"Ti": {"Vzz_1e21_V_per_m2": 5.8, "asymmetry": 0.73, "isotope": "49Ti", "quadrupole_coupling_size_MHz": 34.6, "highest_NQR_line_MHz": 7.0}, "Nb1": {"Vzz_1e21_V_per_m2": 2.12, "asymmetry": 0.98, "isotope": "93Nb", "quadrupole_coupling_size_MHz": 16.4, "highest_NQR_line_MHz": 2.5}, "Nb2": {"Vzz_1e21_V_per_m2": 2.78, "asymmetry": 0.23, "isotope": "93Nb", "quadrupole_coupling_size_MHz": 21.5, "highest_NQR_line_MHz": 3.57}, "Nb3": {"Vzz_1e21_V_per_m2": -6.99, "asymmetry": 0.62, "isotope": "93Nb", "quadrupole_coupling_size_MHz": 54.1, "highest_NQR_line_MHz": 8.72}, "In": {"Vzz_1e21_V_per_m2": 7.54, "asymmetry": 0.07, "Vzz_axis": "along its bonds to In and Nb", "isotope": "115In", "quadrupole_coupling_size_MHz": 141, "highest_NQR_line_MHz": 23.4}}}, "ground_state": {"method": "r²SCAN", "program": "dft", "energy_above_hull_meV_per_atom": 67, "magnetic_order": "antiferromagnetic"}, "notes_on_the_results": {"notes": ["By Löwdin's projections, In's p orbital along the axis of Vzz holds 0.76 electrons, and the two across it 0.87 each on average. These counts move charge from anions to cations, so they compare only between sites with like neighbours, and to about 0.03 electron. In our tests an imbalance of under 0.2 electron followed the gradient poorly.", "At Ti, Nb1, Nb2 and Nb3, a coarser mesh of k-points may change the gradient by up to a quarter, or by 0.04 × 10²¹ V/m² where it is small.", "Where the asymmetry is near 1, Vzz's sign and axis say little."]}, "run_times": {"this_property": ["r²SCAN single point with electric field gradients, 2 runs (18 atoms, spin-polarised): 96 s (270 k-points) and 3.2 min (576 k-points) on 16 vCPUs (AMD EPYC).", "r²SCAN single point (18 atoms, 270 k-points, spin-polarised): 2.1 min on 16 vCPUs (AMD EPYC).", "Together these used 1.8 vCPU-hours."]}}